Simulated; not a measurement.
{"formula": "MgPdAgAl", "space_group": "F-43m", "property": "Bader charges", "method": {"name": "r²SCAN, with Bader's analysis of the density", "program": "our DFT code", "known_error": "In our tests on over 100 crystals, our DFT code's and VASP's mean charges of an element differed by 0.01 e in the median, and by about 0.3 e at most, in perchlorates, where our DFT code's match a calculation with all the electrons."}, "notes": ["A Bader charge is not an oxidation state: in a salt it's usually smaller, and in an alloy it also counts how the atoms share the space.", "Our own script averages the atoms' charges, and gives any maximum of the density on a bond between two like atoms of a non-metal or metalloid to those atoms.", "Electrons between the atoms, as in an electride, count as an atom's unless the density has a maximum there."], "values": {"mean_charges_e": {"Mg": 1.61, "Pd": -1.69, "Ag": -1.12, "Al": 1.2}, "mean_basin_volumes_Å3": {"Mg": 5.4, "Pd": 24.7, "Ag": 22.4, "Al": 10.5}}, "structure": {"cell": {"a": 6.317}, "sites": [["Mg", "4a", 0, 0, 0], ["Pd", "4c", 0.25, 0.25, 0.25], ["Ag", "4d", 0.75, 0.75, 0.75], ["Al", "4b", 0.5, 0.5, 0.5]], "relaxed_in": "r²SCAN", "starting_structure": "a calculated one from the Open Quantum Materials Database"}, "ground_state": {"method": "r²SCAN", "program": "our DFT code", "energy_above_hull_meV_per_atom": 72, "magnetic_order": "none"}, "run_times": {"this_property": ["Our DFT code, r²SCAN single point with Bader charges (4 atoms, 15×15×15 k-mesh): 11 s on 4 vCPUs (AMD EPYC)."]}}